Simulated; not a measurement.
{"series": "SiClOCH(CH3)2* → SiOCH(CH3)2* + Cl*, on the clean faces of conductors", "what_changes": "the face", "about": "These values are gathered from the members' own records, and the series may have further members that aren't given here. A pair of members is compared in the methods that have both. The methods disagree on it if two put it in opposite orders, each by more than any stated margin, and it's otherwise too close to tell if one is within that margin. Signs are counted likewise. A percentage is null where the mean size is within the margin. Agreement between methods doesn't show that they're right.", "quantities": [{"quantity": "the reaction's energy, in eV", "methods_and_checks": ["Plane-wave PAW DFT. rev-vdW-DF2 made the structures and vibrations, from starts that learned potentials proposed, and r²SCAN+rVV10, optB88-vdW and RPBE are single points on those structures. optB88-vdW is close kin to rev-vdW-DF2, so their agreement shows little, and RPBE has no dispersion, so it binds large fragments too weakly. A star marks what is adsorbed. Each fragment is alone in its cell on a clean face, where a film that grows is crowded and rough. Energies are electronic, with no zero-point energy unless they say so. Against 9 binding energies of H, O and small molecules on Ru, Rh and Ir, derived from measurements, the mean absolute error was 0.33 eV (29% of the mean size) in rev-vdW-DF2, 0.49 (43%) in r²SCAN+rVV10, 0.33 (29%) in optB88-vdW and 0.29 (25%) in RPBE. In rev-vdW-DF2, all of them were too strong. RPBE's error is mostly that of NH₃ and two alkanes, which it binds too weakly or not at all. In rev-vdW-DF2, 7 differences between them of over 0.2 eV (0.61 on average) were 25% off, and 100% had the right sign. So rev-vdW-DF2 missed our pass mark (0.2 eV and 25%, with differences under 50% off and 85% right in sign). Trends between faces are barely tested. No measured case had a halogen, a precursor or a large ligand, or was on Mo or a compound."], "members": [{"member": "C49-TiSi₂(021)", "rev-vdW-DF2": -0.62, "r²SCAN+rVV10": -0.62, "optB88-vdW": -0.49, "RPBE": -0.51}, {"member": "C54-TiSi₂(111)", "rev-vdW-DF2": 0.28, "r²SCAN+rVV10": 0.34, "optB88-vdW": 0.39, "RPBE": 0.43}, {"member": "C54-TiSi₂(131)", "rev-vdW-DF2": -0.54, "r²SCAN+rVV10": -0.42, "optB88-vdW": -0.6, "RPBE": -0.54}, {"member": "Ti₅Si₃(0001)", "note": "SiClOCH(CH3)2* has no spin in r²SCAN+rVV10, which would make the slab a stronger magnet. Its energy includes rev-vdW-DF2's change with spin less the clean slab's, of -0.01 eV. SiClOCH(CH3)2* had the program's warning on its electronic state: unconfirmed state. SiOCH(CH3)2* has no spin in r²SCAN+rVV10, which would make the slab a stronger magnet. Its energy includes rev-vdW-DF2's change with spin less the clean slab's, of -0.01 eV. SiOCH(CH3)2* had the program's warning on its electronic state: unconfirmed state. Cl* has no spin in r²SCAN+rVV10, which would make the slab a stronger magnet. Its energy includes rev-vdW-DF2's change with spin less the clean slab's, of -0.03 eV. Cl* had the program's warning on its electronic state: unconfirmed state.", "rev-vdW-DF2": -0.81, "r²SCAN+rVV10": -0.82, "optB88-vdW": -0.75, "RPBE": -0.68}], "agreement": {"margin": 0.05, "all methods but RPBE": {"on_each_member's_sign": {"agree": 4, "disagree": 0}, "on_each_pair's_order": {"agree": 5, "disagree": 1}}, "all methods": {"on_each_member's_sign": {"agree": 4, "disagree": 0}, "on_each_pair's_order": {"agree": 5, "disagree": 1}}, "r²SCAN+rVV10 against rev-vdW-DF2": {"on_each_member's_sign": {"agree": 4, "disagree": 0}, "on_each_pair's_order": {"agree": 6, "disagree": 0}, "mean_difference": 0.0425, "mean_absolute_difference_as_percent_of_the_mean_size": 8.4, "mean_absolute_difference_in_changes_between_members_as_percent_of_their_mean_size": 13.4}, "optB88-vdW against rev-vdW-DF2": {"on_each_member's_sign": {"agree": 4, "disagree": 0}, "on_each_pair's_order": {"agree": 5, "disagree": 1}, "mean_difference": 0.06, "mean_absolute_difference_as_percent_of_the_mean_size": 16.0, "mean_absolute_difference_in_changes_between_members_as_percent_of_their_mean_size": 18.5}, "RPBE against rev-vdW-DF2": {"on_each_member's_sign": {"agree": 4, "disagree": 0}, "on_each_pair's_order": {"agree": 5, "disagree": 0, "too_close_to_tell": 1}, "mean_difference": 0.0975, "mean_absolute_difference_as_percent_of_the_mean_size": 17.3, "mean_absolute_difference_in_changes_between_members_as_percent_of_their_mean_size": 14.0}}}, {"quantity": "the barrier, as the rise from the reactants to the highest of them, the top and the products, in eV", "methods_and_checks": ["Plane-wave PAW DFT. rev-vdW-DF2 made the structures and vibrations, from starts that learned potentials proposed, and r²SCAN+rVV10, optB88-vdW and RPBE are single points on those structures. optB88-vdW is close kin to rev-vdW-DF2, so their agreement shows little, and RPBE has no dispersion, so it binds large fragments too weakly. A star marks what is adsorbed. Each fragment is alone in its cell on a clean face, where a film that grows is crowded and rough. Energies are electronic, with no zero-point energy unless they say so. Against 15 barriers of small molecules on Ru, Rh, Ir and NiAl, derived from measurements (three are those of functionals that match molecular beams, one of them RPBE), the mean absolute error was 0.41 eV (46% of the mean size) in rev-vdW-DF2, 0.50 (55%) in r²SCAN+rVV10, 0.35 (39%) in optB88-vdW and 0.16 (18%) in RPBE. On average rev-vdW-DF2 put the 7 from the gas 0.56 eV (77%) too low, the 5 splittings on the surface 0.29 eV (31%) too low and the 3 recombinations 0.28 eV (22%) too high. In rev-vdW-DF2, 29 differences between them of over 0.2 eV (0.87 on average) were 58% off, and 86% had the right sign. So rev-vdW-DF2 missed our pass mark (0.2 eV and 25%, with differences under 50% off and 85% right in sign). RPBE met it. Trends between faces are barely tested. No measured case had a halogen, a precursor or a large ligand, or was on Mo or a silicide."], "members": [{"member": "C49-TiSi₂(021)", "note": "The top moves an atom of the slab by 1.22 Å, so it doesn't simply lie on the face as that was cut. ", "rev-vdW-DF2": 0.26, "r²SCAN+rVV10": 0.34, "optB88-vdW": 0.28, "RPBE": 0.48}, {"member": "C54-TiSi₂(111)", "rev-vdW-DF2": 0.56, "r²SCAN+rVV10": 0.7, "optB88-vdW": 0.65, "RPBE": 0.79}, {"member": "C54-TiSi₂(131)", "note": "On the lowest proposed path DFT found no saddle, and its products relaxed straight back to the reactants. The path may rise further, so the barrier is a lower bound for it.", "rev-vdW-DF2": 0.04, "r²SCAN+rVV10": 0.06, "optB88-vdW": 0.02, "RPBE": 0.03}, {"member": "Ti₅Si₃(0001)", "note": "On the lowest proposed path DFT found no saddle, and its start relaxed straight to the products. SiClOCH(CH3)2* has no spin in r²SCAN+rVV10, which would make the slab a stronger magnet. Its energy includes rev-vdW-DF2's change with spin less the clean slab's, of -0.01 eV. SiClOCH(CH3)2* had the program's warning on its electronic state: unconfirmed state. SiOCH(CH3)2* has no spin in r²SCAN+rVV10, which would make the slab a stronger magnet. Its energy includes rev-vdW-DF2's change with spin less the clean slab's, of -0.01 eV. SiOCH(CH3)2* had the program's warning on its electronic state: unconfirmed state. Cl* has no spin in r²SCAN+rVV10, which would make the slab a stronger magnet. Its energy includes rev-vdW-DF2's change with spin less the clean slab's, of -0.03 eV. Cl* had the program's warning on its electronic state: unconfirmed state. The top has no spin in r²SCAN+rVV10, which would make the slab a stronger magnet. Its energy includes rev-vdW-DF2's change with spin less the clean slab's, of -0.01 eV. The top had the program's warning on its electronic state: unconfirmed state. ", "rev-vdW-DF2": 0.91, "r²SCAN+rVV10": 1.0, "optB88-vdW": 0.96, "RPBE": 0.8}], "agreement": {"margin": 0.05, "all methods but RPBE": {"on_each_member's_sign": {"agree": 3, "disagree": 0, "too_close_to_tell": 1}, "on_each_pair's_order": {"agree": 6, "disagree": 0}}, "all methods": {"on_each_member's_sign": {"agree": 3, "disagree": 0, "too_close_to_tell": 1}, "on_each_pair's_order": {"agree": 5, "disagree": 0, "too_close_to_tell": 1}}, "r²SCAN+rVV10 against rev-vdW-DF2": {"on_each_member's_sign": {"agree": 3, "disagree": 0, "too_close_to_tell": 1}, "on_each_pair's_order": {"agree": 6, "disagree": 0}, "mean_difference": 0.0825, "mean_absolute_difference_as_percent_of_the_mean_size": 18.6, "mean_absolute_difference_in_changes_between_members_as_percent_of_their_mean_size": 12.7}, "optB88-vdW against rev-vdW-DF2": {"on_each_member's_sign": {"agree": 3, "disagree": 0, "too_close_to_tell": 1}, "on_each_pair's_order": {"agree": 6, "disagree": 0}, "mean_difference": 0.035, "mean_absolute_difference_as_percent_of_the_mean_size": 10.2, "mean_absolute_difference_in_changes_between_members_as_percent_of_their_mean_size": 12.4}, "RPBE against rev-vdW-DF2": {"on_each_member's_sign": {"agree": 3, "disagree": 0, "too_close_to_tell": 1}, "on_each_pair's_order": {"agree": 5, "disagree": 0, "too_close_to_tell": 1}, "mean_difference": 0.0825, "mean_absolute_difference_as_percent_of_the_mean_size": 32.2, "mean_absolute_difference_in_changes_between_members_as_percent_of_their_mean_size": 43.0}}}]}